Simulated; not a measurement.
{"formula": "C7H15F6N2O2P", "space_group": "P2_1", "property": "electric field gradients and quadrupole couplings", "method": {"name": "r²SCAN+rVV10", "program": "dft", "known_error": "In our tests on 74 crystals, 83 quadrupole couplings of various elements lay typically 10% from the measured ones, and within 25% four times in five, though small ones can be far off."}, "notes": ["The gradients are for atoms at rest. Vzz is the tensor's principal value of largest size. A coupling is the size of eQVzz/h, for the isotope's tabulated quadrupole moment Q (Stone, IAEA, INDC(NDS)-0833, 2021). A site's number counts its element's sites in the structure's order.", "Our tests had no ²H, and no ¹⁴N in a molecule. Where water or a CH₃, NH₃ or NH₄ group turns, a measured coupling is an average, and can be far smaller.", "The remaining notes are on the crystal's structure and ground state.", "In a crystal of molecules, the gap in r²SCAN+rVV10 was typically 35 to 45% narrower than by G₀W₀ in our tests."], "caution": "Some of these results are doubtful; see the notes after them.", "values": {"sites": {"C1": {"Vzz_1e21_V_per_m2": 3.67, "asymmetry": 0.39}, "C2": {"Vzz_1e21_V_per_m2": -3.09, "asymmetry": 0.35}, "C3": {"Vzz_1e21_V_per_m2": 5.0, "asymmetry": 0.34}, "C4": {"Vzz_1e21_V_per_m2": 4.32, "asymmetry": 0.16}, "C5": {"Vzz_1e21_V_per_m2": 4.12, "asymmetry": 0.22}, "C6": {"Vzz_1e21_V_per_m2": 4.22, "asymmetry": 0.07}, "C7": {"Vzz_1e21_V_per_m2": 3.64, "asymmetry": 0.42}, "H1": {"Vzz_1e21_V_per_m2": 2.59, "asymmetry": 0.1, "isotope": "2H", "quadrupole_coupling_size_MHz": 0.179, "highest_NQR_line_MHz": 0.139}, "H2": {"Vzz_1e21_V_per_m2": 2.57, "asymmetry": 0.1, "isotope": "2H", "quadrupole_coupling_size_MHz": 0.178, "highest_NQR_line_MHz": 0.137}, "H3": {"Vzz_1e21_V_per_m2": 4.12, "asymmetry": 0.14, "isotope": "2H", "quadrupole_coupling_size_MHz": 0.285, "highest_NQR_line_MHz": 0.224}, "H4": {"Vzz_1e21_V_per_m2": 2.59, "asymmetry": 0.08, "isotope": "2H", "quadrupole_coupling_size_MHz": 0.179, "highest_NQR_line_MHz": 0.138}, "H5": {"Vzz_1e21_V_per_m2": 3.68, "asymmetry": 0.02, "isotope": "2H", "quadrupole_coupling_size_MHz": 0.254, "highest_NQR_line_MHz": 0.192}, "H6": {"Vzz_1e21_V_per_m2": 2.65, "asymmetry": 0.09, "isotope": "2H", "quadrupole_coupling_size_MHz": 0.183, "highest_NQR_line_MHz": 0.142}, "H7": {"Vzz_1e21_V_per_m2": 2.65, "asymmetry": 0.07, "isotope": "2H", "quadrupole_coupling_size_MHz": 0.183, "highest_NQR_line_MHz": 0.141}, "H8": {"Vzz_1e21_V_per_m2": 2.67, "asymmetry": 0.08, "isotope": "2H", "quadrupole_coupling_size_MHz": 0.185, "highest_NQR_line_MHz": 0.142}, "H9": {"Vzz_1e21_V_per_m2": 2.72, "asymmetry": 0.09, "isotope": "2H", "quadrupole_coupling_size_MHz": 0.188, "highest_NQR_line_MHz": 0.145}, "H10": {"Vzz_1e21_V_per_m2": 2.57, "asymmetry": 0.06, "isotope": "2H", "quadrupole_coupling_size_MHz": 0.178, "highest_NQR_line_MHz": 0.136}, "H11": {"Vzz_1e21_V_per_m2": 2.62, "asymmetry": 0.07, "isotope": "2H", "quadrupole_coupling_size_MHz": 0.181, "highest_NQR_line_MHz": 0.139}, "H12": {"Vzz_1e21_V_per_m2": 2.61, "asymmetry": 0.05, "isotope": "2H", "quadrupole_coupling_size_MHz": 0.181, "highest_NQR_line_MHz": 0.137}, "H13": {"Vzz_1e21_V_per_m2": 2.68, "asymmetry": 0.07, "isotope": "2H", "quadrupole_coupling_size_MHz": 0.185, "highest_NQR_line_MHz": 0.142}, "H14": {"Vzz_1e21_V_per_m2": 2.78, "asymmetry": 0.06, "isotope": "2H", "quadrupole_coupling_size_MHz": 0.192, "highest_NQR_line_MHz": 0.147}, "H15": {"Vzz_1e21_V_per_m2": 2.64, "asymmetry": 0.06, "isotope": "2H", "quadrupole_coupling_size_MHz": 0.183, "highest_NQR_line_MHz": 0.14}, "P": {"Vzz_1e21_V_per_m2": 0.52, "asymmetry": 0.66}, "O1": {"Vzz_1e21_V_per_m2": 16.7, "asymmetry": 0.58, "isotope": "17O", "quadrupole_coupling_size_MHz": 10.4, "highest_NQR_line_MHz": 2.93}, "O2": {"Vzz_1e21_V_per_m2": -17.4, "asymmetry": 0.89, "isotope": "17O", "quadrupole_coupling_size_MHz": 10.8, "highest_NQR_line_MHz": 2.9}, "N1": {"Vzz_1e21_V_per_m2": -6.28, "asymmetry": 0.28, "Vzz_axis": "at 60° to the line to its nearest atom, an H", "isotope": "14N", "quadrupole_coupling_size_MHz": 3.1, "highest_NQR_line_MHz": 2.55}, "N2": {"Vzz_1e21_V_per_m2": 0.51, "asymmetry": 0.46, "Vzz_axis": "at 25° to its shortest bond (to C)", "isotope": "14N", "quadrupole_coupling_size_MHz": 0.252, "highest_NQR_line_MHz": 0.218}, "F1": {"Vzz_1e21_V_per_m2": 18.3, "asymmetry": 0.06}, "F2": {"Vzz_1e21_V_per_m2": 18.6, "asymmetry": 0.04}, "F3": {"Vzz_1e21_V_per_m2": 19.0, "asymmetry": 0.03}, "F4": {"Vzz_1e21_V_per_m2": 18.9, "asymmetry": 0.04}, "F5": {"Vzz_1e21_V_per_m2": 19.1, "asymmetry": 0.04}, "F6": {"Vzz_1e21_V_per_m2": 19.1, "asymmetry": 0.02}}}, "structure": {"cell": {"a": 6.251, "b": 7.971, "c": 11.326, "beta": 104.77}, "sites": [["C", "2a", -0.0034, 0, 0.2119], ["C", "2a", 0.0812, 0.4185, 0.9121], ["C", "2a", 0.2743, 0.7831, 0.1156], ["C", "2a", 0.2932, 0.0614, 0.3923], ["C", "2a", 0.3295, 0.8383, 0.2461], ["C", "2a", 0.3305, 0.1391, 0.1863], ["C", "2a", 0.4728, 0.6175, 0.552], ["H", "2a", 0.0702, 0.6264, 0.7913], ["H", "2a", 0.0635, 0.4252, 0.7222], ["H", "2a", 0.1794, 0.5166, 0.5028], ["H", "2a", 0.1823, 0.1649, 0.3981], ["H", "2a", 0.3509, 0.5357, 0.9458], ["H", "2a", 0.2498, 0.953, 0.4403], ["H", "2a", 0.2506, 0.7565, 0.2996], ["H", "2a", 0.2746, 0.2629, 0.2056], ["H", "2a", 0.2664, 0.1135, 0.0893], ["H", "2a", 0.3084, 0.6493, 0.1148], ["H", "2a", 0.3716, 0.8473, 0.0618], ["H", "2a", 0.4348, 0.7314, 0.5964], ["H", "2a", 0.47, 0.6487, 0.4578], ["H", "2a", 0.49, 0.6337, 0.7872], ["H", "2a", 0.4925, 0.338, 0.7151], ["P", "2a", 0.1711, -0.0053, 0.7218], ["O", "2a", 0.0443, 0.8023, 0.0528], ["O", "2a", 0.3203, 0.4868, 0.557], ["N", "2a", 0.2723, 0.4446, 0.9816], ["N", "2a", 0.243, 0.0116, 0.2588], ["F", "2a", 0.079, 0.1348, 0.615], ["F", "2a", 0.0925, 0.8478, 0.6198], ["F", "2a", 0.0702, 0.4908, 0.2511], ["F", "2a", 0.2493, 0.1418, 0.8199], ["F", "2a", 0.2574, 0.8545, 0.8255], ["F", "2a", 0.4094, -0.0019, 0.6912]], "relaxed_in": "r²SCAN+rVV10", "starting_structure": "a measured one from the Crystallography Open Database"}, "ground_state": {"method": "r²SCAN+rVV10", "program": "dft", "energy_above_hull_meV_per_atom": 186, "magnetic_order": "none"}, "notes_on_the_results": {"notes": ["By Löwdin's projections, N1's p orbital along the axis of Vzz holds 1.59 electrons, and the two across it 1.24 each on average; N2's p orbital along the axis of Vzz holds 1.22 electrons, and the two across it 1.23 each on average. These counts move charge from anions to cations, so they compare only between sites with like neighbours, and to about 0.03 electron. In our tests such counts followed large changes of a gradient, but not always those of about 10%.", "Where the asymmetry is near 1, Vzz's sign and axis say little.", "The remaining notes are on the crystal's structure and ground state.", "The crystal's relaxation moved far from the starting structure."]}, "run_times": {"this_property": ["r²SCAN+rVV10 single point with electric field gradients (66 atoms, 72 k-points): 27 s on 16 vCPUs (AMD EPYC).", "r²SCAN+rVV10 single point (66 atoms, 72 k-points): 39 s on 16 vCPUs (AMD EPYC).", "Together these used 18 vCPU-minutes."]}}